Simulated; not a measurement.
{"formula": "TbPd2Ge2", "space_group": "I4/mmm", "property": "phonon spectrum", "method": {"name": "harmonic phonons by finite displacements in r²SCAN", "program": "Our DFT code for the forces and phonopy 4.13 for the interpolation, with our own scripts for the force constants and sums", "known_error": "In our tests on crystals that r²SCAN makes metals without moments, the entropy at 298 K was typically 2% from the measured one and at worst 13% too low (13 crystals), the highest optical frequency at Γ, without any longitudinal shift, typically 4% and at worst 14% (14), and the zone's boundary wasn't tested."}, "notes": ["The force constants are from frozen waves at 10 distinct wavevectors, on a superlattice that is at least 11 Å across.", "The electrons are smeared by 0.15 eV, which weakens any anomaly that comes from the Fermi surface.", "The sums over the modes are given whether or not the crystal survives to each temperature, and leave out anharmonicity, thermal expansion and the electrons' part.", "The sums also lack the part of the 4f electrons that are held in the core.", "The k-points can move a metal's low modes far: in our tests a denser mesh raised one by half in one metal, and made a large imaginary one real in another.", "An instability that the Fermi surface causes between the calculated wavevectors could be missed, as could a weak one to a uniform strain.", "The Debye temperature is that of a Debye spectrum with the same mean frequency, and can lie far from the usual one, which rests on the sound waves.", "The dispersion's lines are in the reciprocal axes of the conventional cell, and run from Γ up to the wave that doubles the primitive cell. A point with * is interpolated, which is least sure for the lowest branches, and can make a real mode imaginary.", "Wavevectors q are in the reciprocal axes of the conventional cell.", "Our tests of these vibrations against measurement had no crystal with a partly filled 4f shell in the core.", "The remaining notes are on the crystal's structure and ground state.", "Tb is calculated as trivalent, with its 4f electrons held in the core, so their moment and levels are left out. Its PAW file is pslibrary's, regenerated with an added f projector that was set by agreement with VASP."], "caution": "The crystal's structure or ground state is in some doubt; see the notes after the results.", "structure": {"cell": {"a": 4.235, "c": 10.141}, "sites": [["Tb", "2a", 0, 0, 0], ["Pd", "4d", 0, 0.5, 0.25], ["Ge", "4e", 0, 0, 0.3807]], "relaxed_in": "r²SCAN", "starting_structure": "a calculated one from the Materials Project"}, "values": {"has_imaginary_modes": false, "highest_frequency_cm-1": 273, "optical_frequencies_at_gamma_cm-1": [79, 79, 95, 95, 100, 102, 186, 202, 202, 212, 212, 264], "frequencies_at_zone_boundary_cm-1": {"q = (1/2, 0, 1/2)": [53, 62, 65, 76, 81, 85, 99, 107, 122, 182, 190, 197, 201, 202, 263], "q = (0, 0, 1)": [57, 57, 67, 67, 77, 96, 96, 112, 121, 164, 197, 197, 216, 216, 273], "q = (1/2, 1/2, 0)": [62, 68, 71, 83, 84, 93, 120, 121, 152, 185, 191, 194, 202, 202, 252]}, "dispersion_cm-1": {"(ζ, 0, 0)": {"ζ = 0": [0, 0, 0, 79, 79, 95, 95, 100, 102, 186, 202, 202, 212, 212, 264], "ζ = 1/4*": [35, 42, 71, 72, 86, 91, 91, 95, 109, 182, 196, 201, 208, 208, 265], "ζ = 1/2": [54, 61, 64, 74, 78, 84, 99, 110, 127, 180, 194, 197, 201, 202, 261], "ζ = 3/4*": [50, 56, 71, 74, 81, 89, 97, 114, 121, 173, 190, 197, 211, 212, 266], "ζ = 1": [57, 57, 67, 67, 77, 96, 96, 112, 121, 164, 197, 197, 216, 216, 273]}, "(ζ, ζ, 0)": {"ζ = 0": [0, 0, 0, 79, 79, 95, 95, 100, 102, 186, 202, 202, 212, 212, 264], "ζ = 1/8*": [31, 31, 51, 77, 84, 90, 91, 99, 106, 184, 198, 202, 208, 212, 265], "ζ = 1/4": [53, 55, 81, 85, 87, 87, 94, 99, 115, 182, 192, 201, 202, 211, 262], "ζ = 3/8*": [62, 66, 78, 83, 85, 93, 104, 120, 136, 187, 191, 192, 202, 207, 256], "ζ = 1/2": [62, 68, 71, 83, 84, 93, 120, 121, 152, 185, 191, 194, 202, 202, 252]}, "(0, 0, ζ)": {"ζ = 0": [0, 0, 0, 79, 79, 95, 95, 100, 102, 186, 202, 202, 212, 212, 264], "ζ = 1/4*": [18, 18, 36, 78, 78, 96, 96, 101, 101, 184, 201, 201, 213, 213, 264], "ζ = 1/2": [35, 35, 66, 75, 75, 96, 96, 100, 105, 179, 199, 199, 215, 215, 265], "ζ = 3/4*": [49, 49, 71, 71, 77, 96, 96, 110, 111, 170, 198, 198, 216, 216, 270], "ζ = 1": [57, 57, 67, 67, 77, 96, 96, 112, 121, 164, 197, 197, 216, 216, 273]}}, "density_of_states": {"bin_width_cm-1": 20, "percent_of_modes": [0, 1, 6, 17, 21, 10, 3, 1, 2, 17, 14, 0, 1, 5]}, "mean_frequency_cm-1": 134, "mean_frequency_by_element_cm-1": {"Tb": 83, "Pd": 118, "Ge": 175}, "debye_temperature_of_the_mean_frequency_K": 257, "widest_gap_cm-1": 36, "branch_groups": [{"branches": 9, "range_cm-1": [0, 152], "kinetic_energy_percent": {"Pd": 50, "Tb": 33, "Ge": 17}}, {"branches": 5, "range_cm-1": [164, 216], "kinetic_energy_percent": {"Ge": 70, "Pd": 29}}, {"branches": 1, "range_cm-1": [252, 273], "kinetic_energy_percent": {"Ge": 94}}], "zero_point_energy_meV_per_atom": 24.9, "vibrational_free_energy_meV_per_atom": {"50 K": 24, "100 K": 18, "200 K": -6, "298 K": -42, "600 K": -195, "1000 K": -458}, "vibrational_entropy_J_per_K_mol_atoms": {"50 K": 5.8, "100 K": 15.7, "200 K": 30.2, "298 K": 39.5, "600 K": 56.6, "1000 K": 69.2}, "isochoric_heat_capacity_J_per_K_mol_atoms": {"50 K": 10.3, "100 K": 18.2, "200 K": 22.8, "298 K": 23.9, "600 K": 24.7, "1000 K": 24.8}, "isochoric_specific_heat_at_298_K_J_per_g_K": 0.231, "mean_on_site_force_constant_N_per_m": {"Tb": 68, "Pd": 105, "Ge": 150}, "rms_displacement_along_one_axis_at_298_K_Å": {"Tb": 0.091, "Pd": 0.099, "Ge": 0.091}, "rms_displacement_along_one_axis_at_0_K_Å": {"Tb": 0.037, "Pd": 0.041, "Ge": 0.041}, "rms_displacement_by_axis_at_298_K_Å": {"Tb": {"c": 0.096, "perpendicular to c": 0.088}, "Pd": {"c": 0.103, "perpendicular to c": 0.097}, "Ge": {"c": 0.087, "perpendicular to c": 0.093}}}, "ground_state": {"method": "r²SCAN", "program": "our DFT code", "energy_above_hull_meV_per_atom": 0, "magnetic_order_without_4f_moments": "none"}, "notes_on_the_results": {"notes": ["The zone's boundary is listed only where a wave doubles the cell. The softest mode there has 67% of its kinetic energy on Pd and 32% on Ge, and moves the atoms mostly perpendicular to c. Pd moves furthest.", "The remaining notes are on the crystal's structure and ground state.", "Learned potentials relaxed some other structures of this formula and put them higher, and DFT didn't calculate them, so one may still be lower."]}, "run_times": {"this_property": ["Our DFT code, r²SCAN single point (5 atoms, 1,152 k-points): 23 s on 4 vCPUs (Intel Xeon).", "Our DFT code, r²SCAN single point, 35 runs: from 10 s (5 atoms, 1,152 k-points) to 4.5 min (20 atoms, 288 k-points) on 16 vCPUs, summing to 56 min.", "phonopy, phonon spectrum and thermal properties from given force constants (5 atoms): 1 s on 4 vCPUs (AMD EPYC).", "phonopy, phonon density of states from given force constants (5 atoms): 1 s on 4 vCPUs (AMD EPYC).", "phonopy, phonon dispersion from given force constants (5 atoms): 1 s on 4 vCPUs (AMD EPYC).", "Together these used 15 vCPU-hours."]}}